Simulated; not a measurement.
{"material": "amorphous SiO₂/largely crystalline HfO₂ with an oxide layer of 75% Pb and 25% V", "family": "dipole layers between amorphous silica and largely crystalline hafnia", "design": {"dopant": "Pb", "codopant": "V", "share": 25}, "added_cations_1e14_per_cm2": {"Pb": 5.44, "V": 1.81}, "method": "Learned potentials made this structure. NEP89 quenched the two films, and PET-MAD relaxed them, and then, with every mass set to 25 u, melted the middle of the stack at 5000 K, held it at 3200 K for 4.5 ps, cooled it to 1400 K in 9 ps and then to 100 K, and relaxed it. r²SCAN at 500 eV (PAW, Γ point, dipole correction) then relaxed it for up to 12 steps, towards 0.12 eV/Å. Atoms tagged 0 stayed where the potentials put them, and those tagged 2 moved as one body. The undoped stacks' and crystalline oxides' values were calculated beforehand in the DFT code, with the same PAW files. A threshold shift is the vacuum step of a blank, which is the same stack with a layer of HfO₂, less this stack's.", "check_against_measurements": "This method missed its check: for six elements, differences between mean shifts were 0.32 V off, where 0.25 was allowed and predicting no change gives 0.44. That supports a large change's direction, and not its size. The other quantities are unchecked. No measured shift was compared for Pb. No measured shift was compared for V.", "limits": "There is no silicon channel, gate metal or fixed charge, and the layer was put at the interface by hand. The potentials have no explicit long-range electrostatics. PET-MAD's energies favour large dipoles more than r²SCAN's do, so it probably exaggerates differences between layers. The slab's free faces can set its gap. The melt's height is fixed by an assumed volume for each oxide, which the added thickness mostly repeats.", "note": "This is one small glass. Its step scatters from glass to glass by 0.6 to 1.2 V, depending on the layer, so only the mean of many is a prediction. A state's shares are as the DFT code divides it among the atoms, and another division would give other shares.", "zero_of_the_shifts": "The blank only adds HfO₂ to HfO₂, which should shift nothing, yet its vacuum step lies 0.26 ± 0.05 V from that of the stack with no layer, for an unknown cause. So the zero of these shifts is unsure by about that much, and those from the blank were mostly more negative than the measured ones.", "threshold_shift_of_all_cells_V": {"mean": -0.784, "standard_error": 0.07, "cells": 127, "mean_from_the_stack_with_no_layer": -0.523}, "r2SCAN": {"vacuum_step_hafnia_less_silica_eV": 0.004, "slab_gap_eV": 3.123, "highest_filled_state_shares": {"Si": 0.0, "O": 0.73, "Hf": 0.03, "Pb": 0.22, "V": 0.02}, "lowest_empty_state_shares": {"Si": 0.0, "O": 0.26, "Hf": 0.01, "Pb": 0.15, "V": 0.58}, "threshold_shift_V": -1.63, "largest_force_left_eV_per_angstrom": 0.111, "dopants": {"Pb": {"effective_coordination_number": 3.62, "oxygen_bond_angstrom": 2.362, "share_of_its_oxygens_on_Si": 0.15, "share_of_its_oxygens_on_Hf": 0.6}, "V": {"effective_coordination_number": 3.8, "oxygen_bond_angstrom": 1.72, "share_of_its_oxygens_on_Si": 0.0, "share_of_its_oxygens_on_Hf": 0.38}}, "Si_O_Si_bridges": 47, "oxygens_on_one_Si": 2, "O_O_bonds": 0}, "structure_from_the_learned_potentials": {"cell_angstrom": [10.5, 10.5, 30.0], "elements": "Si Si O O Si O O Si O Si Si Si O O O O Si Si O O O O Si O O O O O Si O Si O O O O O Si O Si O Si O O O O O O O O O Si O Si Si Si Si O Si O O O O O Si Si O O O O O O Si O O O O O O Hf O O O O O Hf O O Hf O Hf O O Hf O O O Hf Hf O Hf Hf O O Hf O O O O Hf Hf O Hf Hf Hf O O O O Hf O O O O O O O Hf O Hf Hf O O Hf O O O O Hf Hf Hf O Hf O O O Pb O V O Pb Pb O Pb Pb O O Pb V O O O O O", "tags": "1001111011100101110100101010010110101001110001111110100011100001001110101122122121122222211111211212222112122221212111122211111121222121212111221111111111111111111", "positions_angstrom": [[7.319, 4.048, 12.426], [10.06, 7.42, 6.43], [2.42, 7.739, 7.568], [3.674, 8.137, 9.912], [10.184, 1.465, 13.462], [0.594, 3.333, 9.672], [6.218, 5.797, 10.068], [6.4, 3.985, 6.976], [5.35, 10.36, 10.611], [2.331, 1.423, 12.182], [7.58, 1.049, 12.514], [7.18, 6.887, 6.123], [9.618, 8.591, 7.481], [3.835, 0.984, 12.614], [2.889, 2.609, 8.492], [0.597, 9.481, 9.95], [0.602, 3.431, 11.31], [7.549, 4.938, 9.643], [6.654, 5.325, 6.033], [0.185, 4.985, 11.555], [2.307, 5.9, 5.772], [6.117, 7.909, 5.393], [5.039, 5.228, 11.064], [0.992, 3.598, 6.966], [4.159, 4.243, 10.135], [8.722, 7.001, 5.564], [0.882, 6.86, 9.801], [6.251, 1.048, 8.54], [8.091, 9.01, 7.846], [5.724, 4.454, 12.305], [3.432, 8.661, 8.418], [2.158, 0.812, 10.689], [1.189, 0.853, 13.191], [0.709, 1.144, 8.413], [7.788, 3.886, 10.852], [4.889, 4.062, 7.545], [10.148, 6.12, 10.56], [2.571, 5.163, 8.246], [4.986, 8.916, 6.018], [2.01, 8.142, 11.875], [1.569, 0.147, 9.356], [9.934, 7.509, 11.543], [0.806, 8.001, 5.525], [0.138, 6.085, 7.19], [6.625, 2.439, 6.395], [6.317, 0.139, 13.023], [7.583, 1.085, 10.894], [8.141, 5.124, 13.255], [10.063, 2.564, 12.199], [8.867, 5.888, 9.655], [3.577, 7.872, 11.499], [2.778, 10.134, 8.411], [0.803, 8.154, 10.806], [1.266, 2.675, 8.301], [3.678, 4.028, 8.612], [6.469, 0.862, 6.915], [4.098, 6.368, 11.733], [4.949, 10.373, 12.19], [7.345, 2.552, 13.113], [7.447, 4.266, 8.175], [7.717, 10.283, 6.859], [4.834, 8.659, 7.624], [3.55, 8.438, 5.331], [6.73, 0.223, 9.833], [1.484, 5.181, 7.021], [7.299, 7.582, 7.609], [2.068, 3.031, 11.936], [7.686, 9.488, 9.349], [8.966, 0.414, 13.042], [5.354, 0.035, 5.99], [4.412, 8.869, 12.448], [2.321, 7.546, 5.953], [0.668, 7.842, 17.166], [2.179, 2.862, 15.036], [3.745, 4.398, 24.618], [6.19, 7.892, 24.666], [7.918, 0.98, 20.946], [6.51, 6.14, 22.854], [7.626, 0.892, 23.133], [2.051, 4.248, 17.188], [3.789, 6.137, 22.657], [0.279, 9.709, 19.009], [2.658, 7.945, 20.975], [9.043, 9.64, 22.657], [7.627, 4.391, 23.14], [8.997, 7.893, 24.614], [3.744, 0.893, 24.609], [2.378, 7.889, 23.135], [6.185, 0.888, 24.658], [1.521, 4.373, 19.258], [5.567, 9.615, 18.817], [2.836, 9.541, 18.886], [9.406, 9.681, 20.588], [0.215, 6.06, 18.93], [8.991, 0.894, 24.61], [2.816, 8.342, 15.497], [1.415, 7.873, 19.243], [10.291, 6.14, 24.242], [10.472, 7.865, 20.705], [2.378, 4.392, 23.14], [5.043, 9.638, 24.237], [6.508, 2.642, 22.851], [1.263, 9.641, 22.855], [6.65, 4.379, 19.498], [4.158, 2.198, 16.596], [6.189, 4.387, 24.669], [2.721, 6.214, 19.068], [9.037, 2.646, 22.657], [5.04, 6.139, 24.245], [2.375, 0.892, 23.138], [3.788, 2.648, 22.659], [9.383, 6.091, 20.592], [7.63, 7.89, 23.139], [4.12, 2.608, 20.538], [1.259, 6.14, 22.848], [10.47, 0.926, 20.806], [5.186, 4.404, 20.88], [7.924, 7.832, 20.908], [9.37, 2.66, 20.52], [8.995, 4.398, 24.615], [3.791, 9.638, 22.653], [1.258, 2.641, 22.848], [2.676, 0.84, 20.948], [5.218, 7.913, 20.7], [2.679, 4.371, 20.956], [10.489, 4.384, 20.78], [1.435, 0.928, 19.287], [8.094, 5.892, 19.034], [10.29, 9.64, 24.244], [4.104, 6.186, 20.521], [0.94, 7.888, 24.665], [0.934, 0.892, 24.667], [5.04, 2.641, 24.244], [7.296, 0.905, 17.121], [0.938, 4.388, 24.665], [7.927, 4.383, 21.068], [3.747, 7.891, 24.608], [4.128, 9.608, 20.492], [10.289, 2.641, 24.242], [6.777, 7.892, 19.175], [5.213, 0.849, 20.662], [6.754, 0.961, 19.182], [6.514, 9.639, 22.846], [9.037, 6.142, 22.657], [0.147, 9.051, 14.764], [9.264, 6.156, 17.126], [8.046, 2.803, 18.985], [2.548, 2.51, 16.668], [2.799, 2.603, 19.026], [9.015, 9.788, 16.961], [8.021, 2.665, 16.08], [5.6, 6.113, 18.989], [2.624, 5.073, 15.122], [3.916, 10.101, 16.823], [0.713, 6.409, 14.74], [5.56, 2.709, 19.018], [9.101, 7.098, 13.745], [1.173, 7.979, 15.5], [1.852, 0.947, 17.16], [0.292, 2.641, 18.968], [9.808, 1.959, 14.932], [7.796, 7.858, 17.317], [8.077, 9.737, 19.117]]}, "structure_after_r2SCAN": {"cell_angstrom": [10.5, 10.5, 30.0], "elements": "Si Si O O Si O O Si O Si Si Si O O O O Si Si O O O O Si O O O O O Si O Si O O O O O Si O Si O Si O O O O O O O O O Si O Si Si Si Si O Si O O O O O Si Si O O O O O O Si O O O O O O Hf O O O O O Hf O O Hf O Hf O O Hf O O O Hf Hf O Hf Hf O O Hf O O O O Hf Hf O Hf Hf Hf O O O O Hf O O O O O O O Hf O Hf Hf O O Hf O O O O Hf Hf Hf O Hf O O O Pb O V O Pb Pb O Pb Pb O O Pb V O O O O O", "tags": "1001111011100101110100101010010110101001110001111110100011100001001110101122122121122222211111211212222112122221212111122211111121222121212111221111111111111111111", "positions_angstrom": [[7.327, 4.004, 12.409], [10.06, 7.42, 6.43], [2.42, 7.739, 7.568], [3.686, 8.107, 9.891], [10.248, 1.463, 13.398], [0.601, 3.365, 9.643], [6.246, 5.791, 10.087], [6.4, 3.985, 6.976], [5.37, 10.341, 10.579], [2.385, 1.438, 12.164], [7.615, 1.016, 12.513], [7.18, 6.887, 6.123], [9.618, 8.591, 7.481], [3.889, 0.971, 12.558], [2.889, 2.609, 8.492], [0.62, 9.465, 9.931], [0.63, 3.435, 11.28], [7.562, 4.914, 9.653], [6.654, 5.325, 6.033], [0.199, 4.978, 11.549], [2.307, 5.9, 5.772], [6.117, 7.909, 5.393], [5.06, 5.203, 11.062], [0.992, 3.598, 6.966], [4.188, 4.225, 10.119], [8.722, 7.001, 5.564], [0.907, 6.834, 9.785], [6.251, 1.048, 8.54], [8.091, 9.01, 7.846], [5.724, 4.408, 12.296], [3.432, 8.661, 8.418], [2.192, 0.822, 10.666], [1.231, 0.826, 13.119], [0.709, 1.144, 8.413], [7.771, 3.83, 10.825], [4.889, 4.062, 7.545], [10.165, 6.112, 10.55], [2.571, 5.163, 8.246], [4.986, 8.916, 6.018], [2.031, 8.121, 11.847], [1.576, 0.152, 9.36], [9.937, 7.51, 11.493], [0.806, 8.001, 5.525], [0.138, 6.085, 7.19], [6.625, 2.439, 6.395], [6.356, 0.09, 12.995], [7.621, 1.054, 10.89], [8.163, 5.083, 13.198], [10.095, 2.52, 12.108], [8.889, 5.847, 9.644], [3.595, 7.848, 11.481], [2.778, 10.134, 8.411], [0.82, 8.136, 10.787], [1.266, 2.675, 8.301], [3.678, 4.028, 8.612], [6.469, 0.862, 6.915], [4.097, 6.336, 11.71], [4.986, 10.345, 12.16], [7.366, 2.515, 13.088], [7.447, 4.266, 8.175], [7.717, 10.283, 6.859], [4.834, 8.659, 7.624], [3.55, 8.438, 5.331], [6.749, 0.219, 9.83], [1.484, 5.181, 7.021], [7.299, 7.582, 7.609], [2.104, 3.043, 11.882], [7.698, 9.481, 9.341], [9.009, 0.409, 13.051], [5.354, 0.035, 5.99], [4.467, 8.836, 12.395], [2.321, 7.546, 5.953], [1.281, 7.756, 16.782], [2.666, 2.702, 14.676], [4.438, 4.289, 24.23], [6.883, 7.784, 24.278], [8.58, 0.874, 20.561], [7.203, 6.032, 22.466], [8.32, 0.784, 22.746], [2.643, 4.116, 16.796], [4.482, 6.029, 22.269], [0.915, 9.599, 18.642], [3.331, 7.835, 20.574], [9.737, 9.531, 22.269], [8.32, 4.283, 22.752], [9.691, 7.784, 24.226], [4.437, 0.785, 24.221], [3.072, 7.781, 22.747], [6.878, 0.779, 24.27], [2.163, 4.262, 18.877], [6.176, 9.488, 18.451], [3.462, 9.427, 18.497], [10.052, 9.561, 20.204], [0.846, 5.946, 18.532], [9.685, 0.786, 24.222], [3.195, 8.361, 14.923], [2.049, 7.768, 18.855], [10.985, 6.032, 23.855], [11.14, 7.744, 20.325], [3.072, 4.283, 22.752], [5.736, 9.53, 23.849], [7.202, 2.534, 22.463], [1.957, 9.532, 22.468], [7.282, 4.279, 19.125], [4.744, 2.041, 16.133], [6.882, 4.279, 24.281], [3.355, 6.104, 18.669], [9.73, 2.537, 22.269], [5.734, 6.03, 23.857], [3.068, 0.784, 22.75], [4.481, 2.54, 22.271], [10.039, 5.984, 20.218], [8.323, 7.781, 22.751], [4.759, 2.508, 20.144], [1.952, 6.031, 22.46], [11.118, 0.818, 20.431], [5.845, 4.304, 20.502], [8.596, 7.726, 20.522], [10.017, 2.549, 20.126], [9.689, 4.289, 24.227], [4.484, 9.529, 22.265], [1.951, 2.532, 22.46], [3.332, 0.736, 20.555], [5.89, 7.792, 20.316], [3.352, 4.256, 20.547], [11.151, 4.278, 20.388], [2.062, 0.814, 18.93], [8.712, 5.82, 18.675], [10.984, 9.531, 23.856], [4.752, 6.08, 20.122], [1.633, 7.78, 24.277], [1.628, 0.784, 24.279], [5.734, 2.532, 23.856], [7.706, 0.744, 16.791], [1.632, 4.28, 24.277], [8.594, 4.264, 20.666], [4.441, 7.783, 24.22], [4.768, 9.481, 20.11], [10.982, 2.532, 23.854], [7.423, 7.778, 18.802], [5.845, 0.733, 20.296], [7.344, 0.803, 18.854], [7.208, 9.53, 22.458], [9.731, 6.034, 22.269], [0.408, 8.899, 14.444], [9.882, 6.012, 16.784], [8.691, 2.686, 18.56], [3.141, 2.375, 16.293], [3.446, 2.484, 18.609], [9.544, 9.759, 16.555], [8.165, 2.68, 16.011], [6.225, 5.997, 18.588], [3.049, 4.937, 14.706], [4.464, 9.951, 16.432], [1.129, 6.301, 14.401], [6.2, 2.598, 18.645], [9.296, 6.985, 13.768], [1.598, 7.898, 15.077], [2.451, 0.823, 16.781], [0.94, 2.528, 18.595], [9.979, 2.036, 14.847], [8.41, 7.745, 16.894], [8.691, 9.61, 18.747]]}, "run_times": ["melt and quench of 2 cells with the learned potential PET-MAD, 64 runs (163 atoms): 3,244 to 5,828 s each on 4 vCPUs (AMD EPYC, Intel Xeon).", "r²SCAN relaxation, 127 runs (163 atoms): 108 to 819 s each on 16 vCPUs (AMD EPYC, Intel Xeon).", "HSE06 single point, 4 runs (163 atoms): 756 to 891 s each on 16 vCPUs (AMD EPYC)."]}